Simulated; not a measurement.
{"formula": "SrP3", "space_group": "C2/m", "property": "doping limits", "method": {"name": "r²SCAN supercells of the charged native defects, at one k-point, corrected for their size, and set against HSE06's band edges", "program": "VASP 6.6.1, with our DFT code for the band edges and the permittivity, and pydefect 0.10.1 for the correction", "known_error": "Where two crystals' limits differed by 0.75 eV or more, the one with the lower value had reached the higher measured carrier density in 26 of 26 p-type pairs, mostly against three oxides, and 36 of 47 n-type ones, and in wide gaps the limits can be too hopeful by 0.7 eV or more."}, "notes": ["A limit is the Fermi level at which the first of these native defects costs nothing, and says nothing of whether a dopant dissolves or is shallow."], "structure": {"cell": {"a": 11.533, "b": 7.442, "c": 8.612, "beta": 103.82}, "sites": [["Sr", "4i", 0.0423, 0, 0.2401], ["Sr", "4i", 0.2933, 0, 0.7234], ["P", "4i", 0.3275, 0, 0.3396], ["P", "4i", 0.4154, 0, 0.1338], ["P", "8j", 0.0976, 0.263, 0.5235], ["P", "8j", 0.1513, 0.2476, 0.987]], "relaxed_in": "r²SCAN", "starting_structure": "a calculated one from the Materials Project"}, "values": {"host_band_gap_eV": 0.97, "p_type_limit_above_valence_band_eV": -0.39, "n_type_limit_below_conduction_band_eV": -0.3, "growth_for_these_limits": "the best for each doping"}, "ground_state": {"method": "r²SCAN", "program": "our DFT code", "energy_above_hull_meV_per_atom": 0, "magnetic_order": "none"}, "notes_on_the_results": {"notes": ["The limits are from vacancies of Sr and P; interstitial Sr and P; the antisites Sr on P and P on Sr. Of the sites of P, only three were calculated. Net charges are in brackets, with any spin. The elements' usual charges are no guide here, so each is taken with its electrons paired at growing charges of both signs, up to one that is too great for it, and beyond 4 only as far as its ions' full charges lead. One that involves only Sr keeps its usual charge, though. Unpaired electrons are tried where one of those states has a level for them. A listed state needn't be the defect's stable one anywhere in the gap, and at a high charge may include carriers that the host traps beside it. A defect that rebuilds its bonds in a way that wasn't calculated may cost less, which would make a limit too hopeful. The supercell has 48 atoms, and its images lie 9.9 Å apart. There, at one mean-value k-point, away from Γ, VASP relaxed 113 defect structures with PBEsol, and then, with r²SCAN, each defect's best at each charge that it held. A relaxation stops, often at its first step in the second functional, once it is predicted to gain under 4 meV more in the first or 8 meV in the second, and that gain is counted. One that runs out of steps may have up to 50 meV left. The size correction (after Kumagai and Oba) uses a static permittivity of 12.3 to 17.6 by axis.", "Aligned by the mean electrostatic potential, HSE06's valence-band top lies 0.27 eV below r²SCAN's, and its conduction-band bottom 0.11 eV above r²SCAN's, whose gap is 0.59 eV with the supercell's settings. The chemical potentials are bounded by the crystal's competing phases, calculated in our DFT code with r²SCAN at 0 K. Any lower form of its own formula is ignored.", "p-type limit: −0.39 eV, counted from the valence-band top into the gap, and so inside the band. Only with the Fermi level there would the P vacancy (+) cost nothing. This is in the growth that favours p-type doping most, with chemical potentials, counted from the elements at 0 K, of −2.97 eV for Sr and −0.06 eV for P, in equilibrium with solid Sr₃P₁₄ from the Materials Project.", "In that growth, with the Fermi level at the valence-band top, the formation energies, in the order in which the donors would pin it, are 0.39 eV for the P vacancy (+), 3.28 eV for interstitial P (3+), 2.69 eV for interstitial P (2+, spin 1/2), 1.42 eV for P on Sr (+), 4.46 eV for Sr on P (3+), 3.72 eV for interstitial Sr (2+), 3.78 eV for Sr on P (2+, spin 1/2), 2.37 eV for interstitial P (+), 3.39 eV for Sr on P (+) and 4.42 eV for interstitial Sr (+, spin 1/2). Where a defect costs more at a greater charge, by these energies it never takes that charge with the Fermi level in the gap. Around the P vacancy (+), one P atom nearby moves 1.9 Å, into the empty site (so that the vacancy is then on that atom's site), and then has 3 P at 2.15 to 2.25 Å, while one other P atom moves 1.1 Å towards the site.", "n-type limit: −0.30 eV, counted from the conduction-band bottom into the gap, and so inside the band. Only with the Fermi level there would the Sr vacancy (2−) cost nothing. By HSE06's edges that is too near the edge to tell whether n-type doping is hindered. This is in the growth that favours n-type doping most, with chemical potentials, counted from the elements at 0 K, of −2.32 eV for Sr and −0.27 eV for P, in equilibrium with solid SrP₂ from the Materials Project.", "In that growth, with the Fermi level at the conduction-band bottom, the formation energies, in the order in which the acceptors would pin it, are 0.59 eV for the Sr vacancy (2−), 1.92 eV for the P vacancy (3−), 0.77 eV for the P vacancy (−), 1.65 eV for the P vacancy (2−, spin 1/2), 2.57 eV for P on Sr (3−), 2.19 eV for P on Sr (2−, spin 1/2), 5.52 eV for P on Sr (5−), 1.66 eV for P on Sr (−), 1.73 eV for Sr on P (−) and 1.98 eV for interstitial P (−). Where a defect costs more at a greater charge, by these energies it never takes that charge with the Fermi level in the gap. Around the Sr vacancy (2−), its 9 nearest P (at first 3.07 to 3.49 Å away) move about 0.05 Å outwards.", "The P vacancy (3+), the P vacancy (2+), Sr on P (5+), Sr on P (4+), P on Sr (3+) and P on Sr (2+) are left out, since each doesn't hold that charge here, and takes electrons from the valence band or from distant atoms. Interstitial P (3−), interstitial P (2−), Sr on P (3−), Sr on P (2−) and P on Sr (4−) are left out, since each doesn't hold that charge here, and gives electrons to the conduction band or to distant atoms. Whether a defect holds a charge was tested only in PBEsol or r²SCAN, so a state that is left out might be held with the Fermi level between r²SCAN's band edge and HSE06's. Both limits lie beyond r²SCAN's own band edges, so such a state could pin the Fermi level sooner. A hole or an electron in a wide orbital that is made of a band's own states is taken to move with that band's edge from r²SCAN to HSE06. The formation energies above include that change, which is 0.11 eV for interstitial Sr (+, spin 1/2), 0.55 eV for interstitial P (+), 0.55 eV for interstitial P (3+), 0.27 eV for interstitial P (2+, spin 1/2), 0.55 eV for Sr on P (+), 1.10 eV for Sr on P (3+), 0.82 eV for Sr on P (2+, spin 1/2), 0.22 eV for P on Sr (5−) and 0.11 eV for P on Sr (2−, spin 1/2).", "The remaining notes are on the crystal's structure and ground state.", "At its size, the gap in r²SCAN is typically 20 to 40% too narrow, by our tests, and can be under half the real one."]}, "run_times": {"this_property": ["Our DFT code, r²SCAN single point (16 atoms, 30 k-points): 11 s on 4 vCPUs (AMD EPYC).", "Our DFT code, HSE06 single point with band energies (16 atoms, 48 k-points, bands at 3 k-points): 2.3 min on 16 vCPUs (Intel Xeon).", "Our DFT code, r²SCAN single point with band energies (16 atoms, 75 k-points, bands at 4 k-points): 8 s on 4 vCPUs (AMD EPYC).", "Our DFT code, r²SCAN DFPT Γ-point phonons, permittivity and Born charges with their ground state (16 atoms, 128 k-points, further k-points of its own for the field's response): 3.6 min on 16 vCPUs (AMD EPYC).", "pydefect, finite-size charge corrections, 136 runs: 2 to 5 s each on 4 vCPUs (AMD EPYC), summing to 5.8 min.", "Its runs, timed or not, include those on the perfect crystal, and any on an element, but not those behind its hull of competing phases."]}}